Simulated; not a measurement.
{"formula": "CuZn2(AsO4)2", "space_group": "P-1", "property": "Raman spectrum", "method": {"name": "harmonic modes at Γ, from force constants by displacements in r²SCAN, and Raman tensors by perturbation theory in PBEsol, with Placzek's formula for a powder's areas at 532 nm and 300 K, off resonance", "program": "The DFT code, with our own scripts for the modes, their symmetries and their areas", "known_error": "In our tests on 11 magnets with a gap, ten of them with a U, half of 62 measured Raman lines were met within 1.2%, and nine in ten within 3.8%."}, "notes": ["Strongest means of largest area. Widths aren't calculated, and a narrow line may stand taller.", "At third order the DFT code takes a magnet only in a GGA without a U, whose gap is usually far too narrow, and the response may then be several times too large. So the lines' areas, the permittivity and any longitudinal frequency are unsettled, and nothing that rests on them counts as a value.", "Only a few kinds of bond are examined in naming a mode's motion, so it may also stretch others.", "Scattering by magnons is left out.", "The remaining notes are on the crystal's structure and ground state.", "r²SCAN can choose the wrong magnetic order, or give one to a crystal that really has none."], "caution": "Some of these results are doubtful; see the notes after them.", "values": {"lines_allowed_by_symmetry": 18, "strongest_line_cm-1": null, "strongest_line_percent_of_area": null, "strongest_line_efficiency_1e-9_per_cm_per_sr": null, "total_efficiency_1e-9_per_cm_per_sr": null, "lines": [{"frequency_cm-1": 96, "symmetry": "Ag", "area_percent_of_strongest": null, "kinetic_energy_and_motion": "Zn 41%, O 36%, As 23%"}, {"frequency_cm-1": 110, "symmetry": "Ag", "area_percent_of_strongest": null, "kinetic_energy_and_motion": "Zn 68%, As 20%"}, {"frequency_cm-1": 142, "symmetry": "Ag", "area_percent_of_strongest": null, "kinetic_energy_and_motion": "Zn 47%, As 34%, O 18%"}, {"frequency_cm-1": 155, "symmetry": "Ag", "area_percent_of_strongest": null, "kinetic_energy_and_motion": "O 57%, Zn 31%"}, {"frequency_cm-1": 177, "symmetry": "Ag", "area_percent_of_strongest": null, "kinetic_energy_and_motion": "O 74%, As 17%; turns AsO₄ groups"}, {"frequency_cm-1": 204, "symmetry": "Ag", "area_percent_of_strongest": null, "kinetic_energy_and_motion": "O 44%, As 28%, Zn 28%"}, {"frequency_cm-1": 236, "symmetry": "Ag", "area_percent_of_strongest": null, "kinetic_energy_and_motion": "O 42%, Zn 41%, As 17%"}, {"frequency_cm-1": 280, "symmetry": "Ag", "area_percent_of_strongest": null, "kinetic_energy_and_motion": "As 44%, O 42%"}, {"frequency_cm-1": 342, "symmetry": "Ag", "area_percent_of_strongest": null, "kinetic_energy_and_motion": "O 81%, As 16%; bends AsO₄ groups"}, {"frequency_cm-1": 370, "symmetry": "Ag", "area_percent_of_strongest": null, "kinetic_energy_and_motion": "O 74%"}, {"frequency_cm-1": 398, "symmetry": "Ag", "area_percent_of_strongest": null, "kinetic_energy_and_motion": "O 98%; bends AsO₄ groups"}, {"frequency_cm-1": 466, "symmetry": "Ag", "area_percent_of_strongest": null, "kinetic_energy_and_motion": "O 89%; bends AsO₄ groups"}, {"frequency_cm-1": 507, "symmetry": "Ag", "area_percent_of_strongest": null, "kinetic_energy_and_motion": "O 92%; bends AsO₄ groups"}, {"frequency_cm-1": 520, "symmetry": "Ag", "area_percent_of_strongest": null, "kinetic_energy_and_motion": "O 94%; bends AsO₄ groups"}, {"frequency_cm-1": 755, "symmetry": "Ag", "area_percent_of_strongest": null, "kinetic_energy_and_motion": "O 84%, As 16%; stretches As–O antisymmetrically"}, {"frequency_cm-1": 787, "symmetry": "Ag", "area_percent_of_strongest": null, "kinetic_energy_and_motion": "O 90%; stretches As–O"}, {"frequency_cm-1": 849, "symmetry": "Ag", "area_percent_of_strongest": null, "kinetic_energy_and_motion": "O 84%, As 16%; stretches As–O antisymmetrically"}, {"frequency_cm-1": 871, "symmetry": "Ag", "area_percent_of_strongest": null, "kinetic_energy_and_motion": "O 89%; stretches As–O"}], "optical_modes_by_where_symmetry_allows_them": {"Raman": "18Ag", "infrared": "18Au"}, "mean_electronic_permittivity_in_PBEsol": null}, "structure": {"cell": {"a": 5.072, "b": 5.303, "c": 6.69, "alpha": 69.7, "beta": 86.91, "gamma": 67.95}, "sites": [["Cu", "1a", 0, 0, 0], ["Zn", "2i", 0.2707, 0.2364, 0.3132], ["As", "2i", 0.3639, 0.3602, 0.7752], ["O", "2i", 0.1319, 0.6985, 0.6521], ["O", "2i", 0.2329, 0.2073, 0.0068], ["O", "2i", 0.3164, 0.6284, 0.1666], ["O", "2i", 0.4096, 0.1543, 0.6215]], "relaxed_in": "r²SCAN", "starting_structure": "a measured one from the Crystallography Open Database"}, "ground_state": {"method": "r²SCAN", "program": "dft", "energy_above_hull_meV_per_atom": 0, "magnetic_order": "antiferromagnetic"}, "notes_on_the_results": {"notes": ["By the unsettled areas, the line of largest area, at 871 cm⁻¹ and of symmetry Ag, has an efficiency of 651 × 10⁻⁹ per cm and steradian, and 24% of the area of all the lines. Together, they have 2714 × 10⁻⁹ per cm and steradian.", "The line at 520 cm⁻¹ is 89% as strong as the strongest, so a small error could make them change places.", "In the vibration at 871 cm⁻¹, with the largest move of an atom taken as 0.1 Å, the first-order changes of length include −0.01 to +0.12 Å for As–O (1.67 to 1.72 Å long, and changing most at 1.67) and −0.05 to 0.00 Å for Zn–O (1.95 to 2.13 Å long, and changing most at 1.95).", "For the three strongest lines by the unsettled areas, the sites with at least 15% of the kinetic energy are: O1 (67%) and O4 (22%) in the Ag line at 871 cm⁻¹; O3 (56%) and O2 (19%) in the Ag line at 520 cm⁻¹; O2 (69%) and O3 (19%) in the Ag line at 787 cm⁻¹. An element's sites are numbered in the structure's order.", "With a least direct gap of only 0.96 eV in PBEsol, the Raman strengths are rough, and in our test a gap of 1.2 eV gave ZnO the wrong strongest line. They grow fast as a gap narrows, so any error in the gap shows in them, and a laser of 2.33 eV that is near the real gap, or above it, gives other strengths, by resonance.", "A separate calculation of its harmonic spectrum, by frozen waves, found no imaginary mode at its own wavevectors.", "The remaining notes are on the crystal's structure and ground state.", "Without a U, the gap in r²SCAN of a compound with moments on an open d shell can be several times too narrow."]}, "run_times": {"this_property": ["r²SCAN finite-difference Γ-point phonons with their ground state (26 atoms, 60 k-points, spin-polarised): 53 min on 16 vCPUs (AMD EPYC).", "PBEsol single point, 2 runs (26 atoms, spin-polarised): 9 s (36 k-points) and 19 s (144 k-points) on 16 vCPUs (AMD EPYC).", "PBEsol DFPT Raman tensors and χ⁽²⁾ with their ground state (26 atoms, 60 k-points, 192-point k-mesh for the field's response in a reduced basis, spin-polarised): 1.9 h on 32 vCPUs (AMD EPYC).", "PBEsol single point with band energies, 2 runs (26 atoms, 144 k-points, spin-polarised): 26 s (bands at 52 k-points) and 67 s (bands at 259 k-points) on 16 vCPUs (AMD EPYC).", "Together these used 75 vCPU-hours."]}}